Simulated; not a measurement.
{"formula": "AcCmV2O8", "space_group": "I-4m2", "property": "refractive index and optical absorption", "method": {"name": "r²SCAN by independent particles, moved to HSE06's gap, without excitons, local fields, phonons or spin–orbit coupling", "program": "dft", "known_error": "We have no test on magnets, and in our tests on 54 other crystals with direct gaps over 1.2 eV, it missed the refractive index measured below the gap by 3% on average."}, "notes": ["In a magnet one shift for all transitions is crude, and those within an ion's own shell, which colour many such crystals, are missing. If p, d or f levels of Cm form a band edge, spin–orbit coupling mixes them, which can brighten a weak or forbidden transition, though not one that parity forbids. r²SCAN misplaces the f levels of Cm, so the transitions from or to them are unreliable.", "Spin–orbit coupling, which is left out, narrows the band gap by an estimated 0.54 eV, and may move the onsets by as much.", "The onsets share the error of HSE06's gap. We have no test on such magnets, and in our tests on four magnetic dioxides of actinides HSE06 missed the measured gap by 0.3 eV on average.", "The remaining notes are on the crystal's structure and ground state.", "Nearly all the compounds of Cm from which the hull is built are copies of like elements' compounds, so a missing competing phase is likelier than usual.", "The gap in r²SCAN is typically 20 to 30% too narrow, by our tests.", "With spin–orbit coupling a gap in r²SCAN is usually too narrow, so it needn't be nearer the real one than the gap without.", "r²SCAN can choose the wrong magnetic order, or give one to a crystal that really has none."], "caution": "The crystal's structure or ground state is in some doubt; see the notes after the results.", "values": {"refractive_index_at_long_wavelengths": 2.0, "electronic_permittivity": 4.01, "refractive_index_at_589_nm": 2.05, "refractive_index_at_589_nm_by_polarisation": {"across c": 2.0, "along c": 2.16}, "birefringence_at_long_wavelengths": 0.148, "birefringence_at_589_nm": 0.16, "abbe_number": 30, "onset_of_direct_absorption_at_1_per_μm_eV": 4.72, "onset_above_band_gap_eV": 0.39, "onset_of_direct_absorption_at_10_per_μm_eV": 5.2, "direct_absorption_at_589_nm_per_μm": 0, "efficiency_of_an_ideal_solar_cell_0.5_μm_thick_by_direct_absorption_percent": 0.0}, "structure": {"cell": {"a": 7.476, "c": 6.564}, "sites": [["Ac", "2a", 0, 0, 0], ["Cm", "2c", 0, 0.5, 0.25], ["V", "2b", 0, 0, 0.5], ["V", "2d", 0, 0.5, 0.75], ["O", "8i", 0.1816, 0, 0.6601], ["O", "8i", 0.3272, 0, 0.0794]], "relaxed_in": "r²SCAN", "starting_structure": "a guess, made by putting other elements into another crystal's structure, with its cell estimated from like compounds, by learned potentials and a fit to DFT's volumes"}, "ground_state": {"method": "r²SCAN", "program": "dft", "energy_above_hull_meV_per_atom": 19, "magnetic_order": "ferromagnetic", "kind_of_order_is_decided_in_this_method": false}, "notes_on_the_results": {"notes": ["Every transition is moved up by 1.43 eV, which makes the least direct gap 4.33 eV, as in HSE06. That is also its band gap.", "The transition across r²SCAN's least direct gap, at Γ, is weak: its Kane energy 2|p|²/m is 0.22 eV, as a mean over polarisations (0.33 across c and 0.00 along c). That is summed over the 2 transitions within about 0.03 eV of the lowest. The first transition at that point whose mean Kane energy is 1 eV or more lies 1.08 eV higher.", "Direct absorption that is under 1 per μm, but can still matter in a thick piece, begins at the least direct gap of 4.33 eV.", "The polarisations' onsets lie close together: their spread, from where one reaches 1 per μm to where all do, is 0.08 eV.", "Up to 11 eV, the mean ε₂, smoothed by 0.1 eV, has peaks of 4.4 at 6.0 eV, 4.6 at 6.7 eV and 5.5 at 8.3 eV.", "The remaining notes are on the crystal's structure and ground state.", "The magnetic order is undecided, since the lowest states are too close to rank with confidence.", "The gap depends on the order: in r²SCAN and on the same k-points, another state, with opposed spins and no net moment, has a gap that is 0.17 eV wider."]}, "run_times": {"this_property": ["HSE06 single point with band energies (12 atoms, 45 k-points, bands at 4 k-points, spin-polarised): 9.7 min on 16 vCPUs (Intel Xeon).", "r²SCAN single point with independent-particle optics, 2 runs (12 atoms, 256 k-points, spin-polarised): 2.4 min (1 k-point for the optics, 54 empty bands) and 15 min (73 empty bands, k·p interpolation between the k-points) on 4 vCPUs (Intel Xeon).", "Together these used 3.7 vCPU-hours."]}}